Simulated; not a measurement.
{"formula": "LaCuZnSi2", "space_group": "I-4m2", "property": "Bader charges", "method": {"name": "r²SCAN, with Bader's analysis of the density", "program": "our DFT code", "known_error": "In our tests on over 100 crystals, our DFT code's and VASP's mean charges of an element differed by 0.01 e in the median, and by about 0.3 e at most, in perchlorates, where our DFT code's match a calculation with all the electrons."}, "notes": ["A Bader charge is not an oxidation state: in a salt it's usually smaller, and in an alloy it also counts how the atoms share the space.", "Our own script averages the atoms' charges, and gives any maximum of the density on a bond between two like atoms of a non-metal or metalloid to those atoms.", "Electrons between the atoms, as in an electride, count as an atom's unless the density has a maximum there."], "structure": {"cell": {"a": 4.207, "c": 9.998}, "sites": [["La", "2a", 0, 0, 0], ["Cu", "2c", 0, 0.5, 0.25], ["Zn", "2d", 0, 0.5, 0.75], ["Si", "4e", 0, 0, 0.3801]], "relaxed_in": "r²SCAN", "starting_structure": "a calculated one from the Alexandria database"}, "values": {"mean_charges_e": {"La": 1.49, "Cu": -0.26, "Zn": 0.03, "Si": -0.63}, "mean_basin_volumes_Å3": {"La": 21.0, "Cu": 14.8, "Zn": 14.4, "Si": 19.1}}, "ground_state": {"method": "r²SCAN", "program": "our DFT code", "energy_above_hull_meV_per_atom": 0, "magnetic_order": "none"}, "run_times": {"this_property": ["Our DFT code, r²SCAN single point with Bader charges (5 atoms, 972 k-points): 16 s on 4 vCPUs (AMD EPYC)."]}}